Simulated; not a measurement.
{"formula": "YbRh2Si2", "space_group": "I4/mmm", "property": "magnetic moments under pressure", "method": {"name": "r²SCAN, from cells of slightly less and more volume with the shape and atoms relaxed, at 0 K", "program": "our DFT code", "known_error": "In our tests of r²SCAN on three strongly magnetic metals, the net moment's fall with pressure was within 12% of the measured one in two of them, but three times too small in YFe₂, and in 29 crystals whose d ln m/d ln V was 1 or more, another meta-GGA found no magnetic order in half, and typically differed by a factor of two in the rest."}, "notes": ["The values leave out spin–orbit coupling.", "The remaining notes are on the crystal's structure and ground state.", "r²SCAN binds trivalent Yb too weakly, by about 0.6 eV for each Yb atom beyond its usual error, and divalent YbCl₂ by 0.4, in our tests against measurement. It also puts Yb's filled 4f levels too high, which narrows the gap of a compound of divalent Yb or closes it."], "caution": "The crystal's structure or ground state is in some doubt; see the notes after the results.", "values": {"log_moment_slope_with_log_volume": -3.57, "hydrostatic_bulk_modulus_GPa": 147}, "measured": ["The measured bulk modulus is 189 GPa, at room temperature (quoted by Steppke et al., arXiv:2301.03928, 2023).", "Crystals usually soften as they warm, so a modulus that is measured at room temperature tends to lie below the true one at 0 K.", "Measured: bulk modulus 189 GPa (300 K)."], "structure": {"cell": {"a": 4.042, "c": 9.938}, "sites": [["Yb", "2a", 0, 0, 0], ["Rh", "4d", 0, 0.5, 0.25], ["Si", "4e", 0, 0, 0.376]], "relaxed_in": "r²SCAN", "starting_structure": "a calculated one from the Materials Project"}, "ground_state": {"method": "r²SCAN", "program": "our DFT code", "energy_above_hull_meV_per_atom": 0, "magnetic_order": "ferromagnetic", "kind_of_order_is_decided_in_this_method": false}, "repeats": [{"of": "a calculation under pressure", "report": ["This is VASP's calculation of the response to pressure, in r²SCAN, after the crystal was relaxed again.", "Under pressure: with 2% less and more volume (steps of 0.02 in ln V), and the shape and atoms relaxed, in the same magnetic order, the pressure changes by +3.14 and −2.81 GPa, which is a bulk modulus of 149 GPa.", "The integral of the spin density's size, which is 0.06 μB per atom, changes by +3.98% when squeezed and by −4.60% when stretched, so d ln m/d ln V is −2.14. The net moment changes by +0.013 and −0.013 μB per formula unit.", "To allow for noise, this repeat takes a kink 1.5 times as large as a first run would. It may leave a strained cell's shape less fully relaxed."], "run_times": {"this_calculation": ["The learned potential PET-OMat, finite-difference Hessian to precondition DFT's relaxation, 4 runs (5 atoms): 8 s each on 4 vCPUs, summing to 32 s."]}}], "notes_on_the_results": {"notes": ["With 2% less and more volume (steps of 0.02 in ln V), and the shape and atoms relaxed, in the same magnetic order, the pressure changes by +3.09 and −2.78 GPa, which is a bulk modulus of 147 GPa. Each 1% of volume changes a by 0.31% and c by 0.39%.", "The integral of the spin density's size, which is 0.05 μB per atom, changes by +6.45% when squeezed and by −7.84% when stretched, so d ln m/d ln V is −3.57. The net moment changes by +0.016 and −0.017 μB per formula unit.", "The remaining notes are on the crystal's structure and ground state.", "The magnetic order is undecided, since the lowest states are too close to rank with confidence. DFT often gives a metal weak moments that the real one lacks, so this one's may not be real.", "Spin–orbit coupling takes the ground state's density of states at the Fermi level from 0.69 to 1.10 per eV per atom. So large a change may come from a sharp peak, and is then unreliable.", "Spin–orbit coupling takes the ground state's largest spin moment from 0.27 to 0.13 μB."]}, "run_times": {"this_property": ["Our DFT code, r²SCAN relaxation in a fixed cell, 5 runs (5 atoms, 1,125 k-points, spin-polarised): from 24 s (1 step) to 97 s (3 steps) on 16 vCPUs, summing to 4.5 min."]}}